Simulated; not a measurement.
{"formula": "MnRhSn4", "space_group": "I422", "property": "Mössbauer parameters", "of": {"nucleus": "119Sn"}, "method": {"name": "r²SCAN", "program": "dft", "known_error": "In our tests its isomer shifts missed 27 measured ones by 0.12 mm/s on average, and its splittings were typically a quarter off, and too large for tin(II)."}, "notes": ["The parameters are for atoms at rest. Velocities are for the γ ray of 23.87 keV. The splitting has the sign of eQVzz, for the excited level's tabulated quadrupole moment Q of −132 mb (Stone, IAEA, INDC(NDS)-0833, 2021).", "The hyperfine field rests on the calculated magnetic order, leaves out its orbital and dipolar parts, and isn't given as a value. At Sb in Pd₂MnSb it was 15% too large (Phys. Rev. C 13, OSTI 7362589).", "The isomer shift is against CaSnO₃ or SnO₂, from the density at the nucleus by a straight line that is fitted to the measured shifts of 27 sites. How well it ranks similar crystals hasn't been tested.", "Spin–orbit coupling is left out, which can move the gradients at and beside Sn. In our tests it moved some heavy elements' by next to nothing, and Bi's in Bi₂Se₃ by over half.", "The gradients are those of the magnetic state, whose order, uneven filling of the orbitals or slight distortion can give a site a gradient or an asymmetry that the structure's symmetry forbids.", "The remaining notes are on the crystal's structure and ground state.", "r²SCAN puts grey tin, the reference for Sn, about 0.1 eV per atom too far below white tin, the metal (against the real difference in Mehl et al., arXiv:2010.07168). So a metal's formation energy can be about 0.1 eV too high for each Sn atom, as our fit to measured intermetallics also finds, with a wide scatter. That changes its energy above the hull only where elemental Sn is a competing phase.", "r²SCAN can give a metal moments that are too large, or that the real one lacks, and can choose the wrong order."], "values": {"sites": {"Sn": {"isomer_shift_mm_per_s": 2.19, "quadrupole_splitting_mm_per_s": 0.82, "Vzz_1e21_V_per_m2": -9.79, "asymmetry": 0.26, "Vzz_axis": "at 27° to its shortest bond (to Mn)", "contact_hyperfine_field_T": null}}}, "structure": {"cell": {"a": 6.63, "c": 5.51}, "sites": [["Mn", "2a", 0, 0, 0], ["Rh", "2b", 0, 0, 0.5], ["Sn", "8j", 0.3398, 0.8398, 0.25]], "relaxed_in": "r²SCAN", "starting_structure": "a calculated one from the Open Quantum Materials Database"}, "ground_state": {"method": "r²SCAN", "program": "dft", "energy_above_hull_meV_per_atom": 63, "magnetic_order": "antiferromagnetic"}, "notes_on_the_results": {"notes": ["At Sn the calculation gives a contact hyperfine field of zero.", "By Löwdin's projections, Sn's valence shell holds 1.53 s and 2.59 p electrons, of which the p orbital along the axis of Vzz holds 0.97 electrons, and the two across it 0.81 each on average. These counts move charge from anions to cations, so they compare only between sites with like neighbours, and to about 0.03 electron. In our tests an imbalance of under 0.2 electron followed the gradient poorly. In a few test crystals an s electron was worth about +3.6 mm/s of shift, and a p electron −0.4."]}, "run_times": {"this_property": ["r²SCAN single point with electric field gradients, 2 runs (12 atoms, spin-polarised): 44 s (360 k-points) and 82 s (768 k-points) on 16 vCPUs (AMD EPYC).", "r²SCAN single point (12 atoms, 360 k-points, spin-polarised): 54 s on 16 vCPUs (AMD EPYC).", "Together these used 48 vCPU-minutes."]}}